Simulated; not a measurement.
{"formula": "K2CdZnCl6", "space_group": "R-3", "property": "spin–orbit splittings at the band edges", "method": {"name": "r²SCAN with spin–orbit coupling", "program": "dft", "known_error": "In our tests on 11 semiconductors with no atom heavier than tellurium, r²SCAN's split-off energies were typically 5% under the measured ones (in Carrier and Wei, arXiv:cond-mat/0403409), while its gaps are usually too narrow, and its spin splittings have had only one test against measurement (Sakano et al., arXiv:1205.3005)."}, "notes": ["The bands, and so the gap, were made self-consistent with spin–orbit coupling, with no atom moved.", "The crystal has an inversion, which with time reversal keeps every level twofold, so no band's spins are split.", "The remaining notes are on the crystal's structure and ground state.", "The gap of a halide in r²SCAN+rVV10 is typically 25 to 35% too narrow, by our tests."], "values": {"r²SCAN_gap_without_the_coupling_eV": 2.98, "r²SCAN_gap_with_the_coupling_eV": 2.97, "valence_top_at": "Γ", "conduction_bottom_at": "Γ", "valence_spin_splitting_meV": 0, "valence_spin_splitting_coefficient_α_eV_Å": 0, "conduction_spin_splitting_meV": 0, "conduction_spin_splitting_coefficient_α_eV_Å": 0}, "structure": {"cell": {"a": 7.104, "c": 16.903}, "sites": [["K", "6c", 0, 0, 0.2521], ["Cd", "3a", 0, 0, 0], ["Zn", "3b", 0, 0, 0.5], ["Cl", "18f", 0.0126, 0.4424, 0.2483]], "relaxed_in": "r²SCAN+rVV10", "starting_structure": "a calculated one from the Alexandria database"}, "ground_state": {"method": "r²SCAN+rVV10", "program": "dft", "energy_above_hull_meV_per_atom": 39, "magnetic_order": "none"}, "notes_on_the_results": {"notes": ["Without the coupling, neither edge is a threefold level that lies clear of the other bands, so no split-off energy is given."]}, "run_times": {"this_property": ["r²SCAN single point, 2 runs (10 atoms): 8 s (50 k-points) and 17 s (162 k-points) on 4 vCPUs (Intel Xeon).", "r²SCAN single point with band energies, 2 runs (10 atoms, 50 k-points): 8 s (bands at 40 k-points) and 8 s (bands at 3 k-points) on 4 vCPUs (Intel Xeon).", "r²SCAN+SOC single point with band energies (10 atoms, 50 k-points, with a search for the band edges over many further k-points): 32 s on 16 vCPUs (Intel Xeon).", "Together these used 11 vCPU-minutes."]}}